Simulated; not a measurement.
{"formula": "C17H15IO2S", "space_group": "P-1", "property": "refractive index and optical absorption", "method": {"name": "r²SCAN+rVV10 by independent particles, moved to HSE06's gap, without excitons, local fields, phonons or spin–orbit coupling", "program": "dft", "known_error": "In our tests on three crystals of molecules or rare-gas atoms the refractive index was 6 to 9% too high, partly because their relaxed cells are denser than the measured ones."}, "notes": ["The onsets rest on HSE06's gap, which is too narrow in such crystals, and leave out excitons, which lower a real edge and so take back much of that error, or reverse it. In our two tests, that gap lay 0.3 and 0.4 eV above the measured edge of absorption.", "Coordinates of k are in the reciprocal axes of the conventional cell.", "The remaining notes are on the crystal's structure and ground state.", "In a crystal of molecules, the gap in r²SCAN+rVV10 was typically 35 to 45% narrower than by G₀W₀ in our tests."], "caution": "Some of these results are doubtful; see the notes after them.", "structure": {"cell": {"a": 7.377, "b": 9.542, "c": 11.332, "alpha": 75.72, "beta": 82.77, "gamma": 72.08}, "sites": [["C", "2i", -0.0095, 0.4066, 0.3851], ["C", "2i", 0.0048, 0.3112, 0.1925], ["C", "2i", 0.0448, 0.2852, 0.3145], ["C", "2i", 0.0591, 0.1939, 0.1303], ["C", "2i", 0.1394, 0.1373, 0.3666], ["C", "2i", 0.1532, 0.0461, 0.1842], ["C", "2i", 0.193, 0.0179, 0.3067], ["C", "2i", 0.2825, 0.8874, 0.3969], ["C", "2i", 0.2811, 0.9352, 0.5023], ["C", "2i", 0.3037, 0.9442, 0.715], ["C", "2i", 0.3534, 0.8635, 0.6218], ["C", "2i", 0.3754, 0.8791, 0.829], ["C", "2i", 0.4315, 0.3368, 0.0195], ["C", "2i", 0.4357, 0.2895, 0.7192], ["C", "2i", 0.4564, 0.3491, 0.2367], ["C", "2i", 0.4763, 0.7161, 0.6478], ["C", "2i", 0.4951, 0.7313, 0.8559], ["H", "2i", -0.0213, 0.4904, 0.6683], ["H", "2i", 0.0675, 0.575, 0.8543], ["H", "2i", 0.162, 0.566, 0.5882], ["H", "2i", 0.067, 0.37, 0.4687], ["H", "2i", 0.1895, 0.9564, 0.1352], ["H", "2i", 0.2064, 0.0573, 0.6977], ["H", "2i", 0.3356, 0.9439, 0.8995], ["H", "2i", 0.3118, 0.4385, 0.0186], ["H", "2i", 0.3318, 0.2794, 0.6635], ["H", "2i", 0.3592, 0.4626, 0.2197], ["H", "2i", 0.3845, 0.2564, 0.9864], ["H", "2i", 0.3822, 0.3941, 0.7515], ["H", "2i", 0.4559, 0.6333, 0.0452], ["H", "2i", 0.4699, 0.1919, 0.7951], ["H", "2i", 0.477, 0.3475, 0.4232], ["O", "2i", 0.1941, 0.0876, 0.4841], ["O", "2i", 0.209, 0.6931, 0.2959], ["S", "2i", 0.351, 0.701, 0.3759], ["I", "2i", 0.0129, 0.7575, 0.0526]], "relaxed_in": "r²SCAN+rVV10", "starting_structure": "a measured one from the Crystallography Open Database"}, "values": {"refractive_index_at_long_wavelengths": 1.91, "electronic_permittivity": 3.65, "refractive_index_at_589_nm": 2.0, "refractive_index_at_589_nm_by_polarisation": {"at 21° from a": 1.65, "at 28° from b": 1.97, "at 24° from c": 2.34}, "birefringence_at_long_wavelengths": 0.541, "birefringence_at_589_nm": 0.691, "abbe_number": 11, "onset_of_direct_absorption_at_1_per_μm_eV": 3.6, "onset_above_band_gap_eV": 0.1, "onset_of_direct_absorption_at_10_per_μm_eV": 3.6, "direct_absorption_at_589_nm_per_μm": 0, "efficiency_of_an_ideal_solar_cell_0.5_μm_thick_by_direct_absorption_percent": 0.9}, "ground_state": {"method": "r²SCAN+rVV10", "program": "dft", "energy_above_hull_meV_per_atom": 198, "magnetic_order": "none"}, "notes_on_the_results": {"notes": ["Every transition is moved up by 0.66 eV, which makes the least direct gap 3.60 eV, as in HSE06. The band gap in HSE06 is 3.50 eV, and without phonons nothing is absorbed between the two.", "The transition across r²SCAN+rVV10's least direct gap, at a point near k = (0.37, 0.63, 0.37), is allowed: its Kane energy 2|p|²/m is 1.00 eV, as a mean over polarisations. Another strong transition lies only 0.12 eV higher, and isn't counted.", "Some polarisation reaches 1 per μm at 3.60 eV, and at 3.99 eV all of them do, a spread of 0.39 eV. The first polarisation lies at 25° from c and the last at 33° from a, 83° apart.", "Up to 11 eV, the mean ε₂, smoothed by 0.1 eV, has peaks of 8.0 at 3.7 eV, 3.3 at 5.6 eV, 3.0 at 7.7 eV and 2.1 at 9.1 eV.", "Local fields, which are strong in a molecule or a molecular ion, would lower the index most along its bonds, and can halve the birefringence, though they hardly changed a carbonate's. If p, d or f levels of I form a band edge, spin–orbit coupling mixes them, which can shrink the spread between polarisations.", "The remaining notes are on the crystal's structure and ground state.", "Its volume ends 5% smaller than in the measured structure from which it began. The calculation leaves out thermal and zero-point expansion."]}, "run_times": {"this_property": ["HSE06 single point with band energies (72 atoms, 12 k-points, bands at 8 k-points): 60 s on 32 vCPUs (Intel Xeon).", "r²SCAN+rVV10 single point with independent-particle optics (72 atoms, 24 k-points, 294 bands, k·p interpolation between the k-points): 2.0 min on 16 vCPUs (Intel Xeon).", "r²SCAN+rVV10 single point with independent-particle optics (72 atoms, 24 k-points, 1 k-point for the optics, 101 empty bands): 60 s on 16 vCPUs (Intel Xeon).", "Together these used 81 vCPU-minutes."]}}